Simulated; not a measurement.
{"formula": "La2RuAg", "space_group": "Amm2", "property": "electric field gradients and quadrupole couplings", "method": {"name": "r²SCAN", "program": "dft", "known_error": "In our tests on 74 crystals, 83 quadrupole couplings of various elements lay typically 10% from the measured ones, and within 25% four times in five, though small ones can be far off."}, "notes": ["The gradients are for atoms at rest. Vzz is the tensor's principal value of largest size. A coupling is the size of eQVzz/h, for the isotope's tabulated quadrupole moment Q (Stone, IAEA, INDC(NDS)-0833, 2021). A site's number counts its element's sites in the structure's order."], "caution": "Some of these results are doubtful; see the notes after them.", "values": {"sites": {"La1": {"Vzz_1e21_V_per_m2": 24.3, "asymmetry": 0.02, "Vzz_axis": "along c (towards a neighbouring Ru)", "isotope": "139La", "quadrupole_coupling_size_MHz": 121, "highest_NQR_line_MHz": 25.9}, "La2": {"Vzz_1e21_V_per_m2": -4.02, "asymmetry": 0.58, "Vzz_axis": "along b", "isotope": "139La", "quadrupole_coupling_size_MHz": 20.0, "highest_NQR_line_MHz": 4.14}, "Ru": {"Vzz_1e21_V_per_m2": 4.78, "asymmetry": 0.97, "isotope": "101Ru", "quadrupole_coupling_size_MHz": 53.1, "highest_NQR_line_MHz": 14.1}, "Ag": {"Vzz_1e21_V_per_m2": 8.63, "asymmetry": 0.61}}}, "structure": {"cell": {"a": 4.329, "b": 4.284, "c": 11.346}, "sites": [["La", "2a", 0, 0, 0], ["La", "2b", 0.5, 0, 0.2982], ["Ru", "2a", 0, 0, 0.7938], ["Ag", "2b", 0.5, 0, 0.5969]], "relaxed_in": "r²SCAN", "starting_structure": "a calculated one from the Alexandria database"}, "ground_state": {"method": "r²SCAN", "program": "dft", "energy_above_hull_meV_per_atom": 31, "magnetic_order": "none"}, "notes_on_the_results": {"notes": ["At Ru and Ag, a coarser mesh of k-points may change the gradient by up to a quarter, or by 0.04 × 10²¹ V/m² where it is small.", "Where the asymmetry is near 1, Vzz's sign and axis say little."]}, "run_times": {"this_property": ["r²SCAN single point with electric field gradients, 2 runs (4 atoms): 22 s (3,840 k-points) and 52 s (9,600 k-points) on 16 vCPUs (AMD EPYC)."]}}